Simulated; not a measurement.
{"formula": "Cu2NiSbS4", "space_group": "I-42m", "property": "relaxed structure and formation energy", "method": {"name": "r²SCAN", "program": "dft", "known_error": "On magnetic metals in our tests, it missed measured formation enthalpies by 0.08 eV per atom and volumes by 2% on average. Its competing phases and elements may have used any of our builds. Put on one zero, their energies agreed within 0.13 meV per atom in nine of ten, but about one magnetic run in fifty ended in another state."}, "notes": ["A learned potential took the relaxation's first steps, and DFT finished it. No distortion of lower symmetry was looked for, except any that an order of spins or orbitals brings, so the crystal may be unstable against one.", "The values with spin–orbit coupling rest on a further run, with no atom moved and the spins started along c. All the others leave it out.", "The hull is built from a list of measured and predicted phases of these elements, in the same method. Most of those were relaxed by a learned potential and then loosely by DFT, which in a few left the potential's cell as it was.", "In our tests the cohesive energies of 22 transition metals missed by 0.4 eV per atom on average, and a compound carries its elements' errors in proportion.", "The states at the Fermi level are averaged over about 0.1 eV.", "Our list of phases has no other structure of this formula, so none was compared.", "Without a U, r²SCAN can turn an insulating sulfide or selenide with moments into a metal, as r²SCAN did GaV₄S₈ in our tests, though most such metals had no gap in HSE06 either.", "r²SCAN can give a metal moments that are too large, or that the real one lacks, and can choose the wrong order."], "values": {"formation_energy_eV_per_atom": -0.289, "energy_above_hull_meV_per_atom": 95, "cohesive_energy_eV_per_atom": 3.64, "band_gap_eV": 0.0, "states_at_fermi_level_per_eV_per_atom": 0.3, "unenhanced_sommerfeld_coefficient_mJ_per_K2_per_mol_of_atoms": 0.72, "density_g_per_cm3": 4.7, "volume_Å3_per_atom": 19.24, "magnetic_order": "antiferromagnetic", "kind_of_order_is_decided_in_this_method": true, "net_moment_μB_per_formula_unit": 0.0, "formation_energy_with_spin_orbit_eV_per_atom": -0.286, "band_gap_with_spin_orbit_eV": 0.0, "states_at_fermi_level_with_spin_orbit_per_eV_per_atom": 0.31, "dimensions_of_bonding": 3, "is_polar": false, "nearest_neighbours_Å": {"Ni–S": 2.22, "Cu–S": 2.3, "Sb–S": 2.49}, "neighbours": {"Cu": "4 S at 2.30 Å [CuS₄ tetrahedron, angles 107 to 115°]", "Ni": "4 S at 2.22 Å [NiS₄ tetrahedron]", "Sb": "4 S at 2.49 Å [SbS₄ tetrahedron, angles 107 to 115°]", "S": "1 Ni at 2.22 Å, 2 Cu at 2.30 Å and 1 Sb at 2.49 Å"}, "shortest_distances_of_other_pairs_Å": {"Cu–Ni": 3.76, "Cu–Sb": 3.76, "Cu–Cu": 3.86, "Ni–Sb": 3.86}, "lowest_mixture_of_other_formulas": [{"formula": "Cu9Sb4S12", "space_group": "R3", "share_of_atoms": 0.694, "formation_energy_eV_per_atom": -0.347, "structure_is_by_analogy": true}, {"formula": "Ni3S4", "space_group": "Fd-3m", "share_of_atoms": 0.265, "formation_energy_eV_per_atom": -0.484, "structure_is_from": "the Materials Project"}, {"formula": "NiSbS", "space_group": "P2_13", "share_of_atoms": 0.034, "formation_energy_eV_per_atom": -0.35, "structure_is_from": "the Materials Project"}, {"formula": "Sb2S3", "space_group": "Pnma", "share_of_atoms": 0.006, "formation_energy_eV_per_atom": -0.304, "structure_is_from": "the Materials Project"}], "energy_above_that_mixture_meV_per_atom": 95}, "structure": {"cell": {"a": 5.461, "c": 10.321}, "sites": [["Cu", "4d", 0, 0.5, 0.25], ["Ni", "2a", 0, 0, 0], ["Sb", "2b", 0, 0, 0.5], ["S", "8i", 0.2289, 0.2289, 0.1302]], "relaxed_in": "r²SCAN", "before_relaxation": {"source": "a calculated one from the Alexandria database", "space_group": "I-42m", "cell": {"a": 5.422, "c": 10.615}, "sites": [["Cu", "4d", 0, 0.5, 0.25], ["Ni", "2a", 0, 0, 0], ["Sb", "2b", 0, 0, 0.5], ["S", "8i", 0.2222, 0.2222, 0.1311]]}}, "notes_on_the_results": {"notes": ["Through its 4 S, Cu shares corners with 4 Cu (Cu–S–Cu 114°), 4 Ni and 4 Sb. Through its 4 S, Ni shares corners with 8 Cu and 4 Sb. Through its 4 S, Sb shares corners with 8 Cu and 4 Ni.", "The formation energy is relative to fcc Cu, ferromagnetic fcc Ni, rhombohedral Sb and orthorhombic S₈."]}, "run_times": {"relaxation_and_ground_state": ["The learned potential PET-OMat, first guess at the structure, which DFT may not use (8 atoms): 10 s on 4 vCPUs (AMD EPYC).", "r²SCAN single point, 8 runs: from 11 s (8 atoms, 288 k-points, light settings) to 41 s (8 atoms, 600 k-points, spin-polarised) on 4 vCPUs (AMD EPYC), summing to 2.7 min.", "r²SCAN single point, 4 runs (16 atoms, spin-polarised): from 16 s (144 k-points, light settings) to 33 s (300 k-points) on 16 vCPUs (AMD EPYC), summing to 93 s.", "r²SCAN relaxation, 2 runs (spin-polarised): 34 s (8 atoms, 245 k-points, 6 steps) and 39 s (16 atoms, 128 k-points, 5 steps) on 16 vCPUs (AMD EPYC).", "r²SCAN single point with band energies (16 atoms, 300 k-points, bands at 140 k-points, spin-polarised): 74 s on 16 vCPUs (AMD EPYC).", "r²SCAN single point with density of states (16 atoms, 64 k-points, 512-point k-mesh for the density of states, spin-polarised): 30 s on 16 vCPUs (AMD EPYC).", "r²SCAN+SOC single point with density of states (16 atoms, 64 k-points, 512-point k-mesh for the density of states): 67 s on 16 vCPUs (AMD EPYC).", "Together these used 1.7 vCPU-hours."]}}